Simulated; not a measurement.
{"formula": "CaTi2F10", "space_group": "C2", "property": "spontaneous polarisation and its reversal", "method": {"name": "r²SCAN, by the Berry phase along a path from a relaxed non-polar structure, at 0 K", "program": "The DFT code, with our own scripts for that structure, the path, the branch and the barrier", "known_error": "In our tests on 22 ferroelectric phases, the polarisation at 0 K was typically 28% from the one measured at finite temperature and usually too high, by half or more in all five with barriers under 5 meV per atom. At worst it was 6.6 times the measured one in SrBi₂Ta₂O₉ and 3.5 times in Sn₂P₂S₆, or 1.9 and 2.3 times other published values, which we took up only after seeing those misses. No measurement tests the barrier or the field."}, "notes": ["The polarisation is the change from the reference, a non-polar structure halfway to the reversed crystal, on the one branch that the Berry phase follows over 6 points of a path from there to the crystal, which are interpolated and not relaxed. It is the charge that this route carries, and one that moves other atoms, or turns whole molecules, can give another size or the opposite sign.", "The reference was relaxed with its symmetry held, and is given with its own axes, origin and order of sites.", "The shifts of the crystal's sites run from the reference to the crystal, and are measured from the mean of the F atoms.", "The reference is the top of the path. Another route could be easier.", "The ideal field comes from the path's steepest slope of the energy against the polarisation, with the whole crystal turning over at once. Real crystals switch at far lower fields, by moving the walls between domains, if they don't break down first.", "Of six far references that were found, DFT was given only the two that a learned potential, PET-OMat, chose after relaxing each itself. No value here is the potential's.", "References were sought only in the crystal's primitive cell. An antipolar order that needs a larger cell wasn't tried, and could lie far lower, even below the crystal.", "Beside a near reference, a far one is taken for the top of the polar well only where a firm path with a low barrier leads to it.", "The remaining notes are on the crystal's structure and ground state.", "The gap of a halide in r²SCAN is typically 25 to 35% too narrow, by our tests."], "caution": "Some of these results are doubtful; see the notes after them.", "values": {"spontaneous_polarisation_μC_per_cm2": 4.0, "switching_barrier_upper_bound_meV_per_atom": 2.1, "polar_well_depth_upper_bound_meV_per_atom": 2.1, "ideal_switching_field_upper_bound_MV_per_cm": 9.5, "its_components_along_the_axes_μC_per_cm2": {"b": 4.0}, "quanta_between_branches_μC_per_cm2": {"b": 51.3}, "shifts_along_the_polarisation_Å": {"Ca": 0.27, "Ti": 0.01, "F1": -0.39, "F2": 0.29, "F3": 0.0, "F4": -0.04, "F5": -0.12, "F6": 0.21}, "reference_band_gap_eV": 4.86, "reference_energy_above_the_crystal_meV_per_atom": 2.1, "reference_structure": {"space_group": "C2/m", "cell": {"a": 9.13, "b": 6.751, "c": 7.775, "beta": 117.72}, "sites": [["Ca", "2a", 0, 0, 0], ["Ti", "4i", 0.4902, 0, 0.7436], ["F", "2b", 0, 0.5, 0], ["F", "2d", 0, 0.5, 0.5], ["F", "4i", 0.2721, 0, 0.6132], ["F", "4i", 0.2753, 0, 0.14], ["F", "8j", 0.0002, 0.228, 0.2191]]}}, "structure": {"cell": {"a": 9.067, "b": 6.547, "c": 7.738, "beta": 117.09}, "sites": [["Ca", "2a", 0, 0, 0], ["Ti", "4c", 0.0096, 0.4609, 0.258], ["F", "2a", 0, 0.3993, 0], ["F", "2b", 0, 0.5029, 0.5], ["F", "4c", 0.0189, 0.7309, 0.1954], ["F", "4c", 0.0181, 0.181, 0.7515], ["F", "4c", 0.2275, 0.44, 0.3844], ["F", "4c", 0.2238, 0.4902, 0.862]], "relaxed_in": "r²SCAN", "starting_structure": "a calculated one from the Materials Project"}, "ground_state": {"method": "r²SCAN", "program": "dft", "energy_above_hull_meV_per_atom": 38, "magnetic_order": "none"}, "notes_on_the_results": {"notes": ["Those differ slightly, which adds to the error of any difference between the runs, and can by itself fail a check.", "The path has a gap at every point that was calculated.", "The search went on to far references, which take a large shear, or a shift of over 1.2 Å for some atom or 0.56 Å as a root mean square. Their paths' values are printed only for comparison, since a real crystal may well not switch by so long a route.", "A far one, in space group I4/mmm, lies 26.2 meV per atom above the crystal. Its unrelaxed path's barrier is 35.7 meV per atom, and it carries 4.0 μC/cm².", "A far one, in space group P-1, lies 16.9 meV per atom below the crystal. Its unrelaxed path's barrier is 1321 meV per atom from the crystal's side and 1338 from that lower structure's, and it carries 4.0 μC/cm².", "A far reference lies below the crystal, so the crystal is at best metastable.", "The remaining notes are on the crystal's structure and ground state.", "The crystal lies 38 meV per atom above another structure of this formula, one from our own calculations in space group Pban."]}, "run_times": {"this_property": ["r²SCAN relaxation, 3 runs (13 atoms): from 9 s (45 k-points, 2 steps) to 23 s (45 k-points, 9 steps) on 4 vCPUs (AMD EPYC), summing to 50 s.", "r²SCAN relaxation, 3 runs (13 atoms): from 8 s (60 k-points, 2 steps) to 22 s (48 k-points, 17 steps) on 16 vCPUs (AMD EPYC), summing to 43 s.", "r²SCAN single point, 2 runs (13 atoms, 192 k-points): 16 to 23 s each on 4 vCPUs (AMD EPYC).", "r²SCAN single point with band energies, 2 runs (13 atoms): 9 s (60 k-points, bands at 184 k-points) and 11 s (48 k-points, bands at 101 k-points) on 16 vCPUs (AMD EPYC).", "r²SCAN single point with band energies, 4 runs (13 atoms): from 11 s (45 k-points, bands at 10 k-points) to 20 s (60 k-points, bands at 38 k-points) on 4 vCPUs (AMD EPYC), summing to 60 s.", "r²SCAN single point with Berry-phase polarisation, 19 runs (13 atoms, 5×5×5 k-mesh): 12 to 28 s each on 4 vCPUs (AMD EPYC), summing to 7.0 min.", "r²SCAN single point with Berry-phase polarisation, 4 runs (13 atoms, 5×5×5 k-mesh): 10 to 13 s each on 16 vCPUs (AMD EPYC), summing to 46 s.", "The learned potential PET-OMat, screening of polarisation-switching paths (13 atoms, 6 paths): 44 s on 4 vCPUs (AMD EPYC).", "r²SCAN single point with Berry-phase polarisation, 2 runs (13 atoms, 5×5×5 k-mesh): 25 to 29 s each on 16 vCPUs (AMD EPYC).", "Together these used 84 vCPU-minutes."]}}